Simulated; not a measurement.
{"formula": "Bi8Se3", "space_group": "R-3m", "property": "optical response and colour of a metal", "method": {"name": "r²SCAN+rVV10", "program": "dft", "known_error": "In our tests on 21 metals, its reflectance near 633 nm missed the measured one by 4 percentage points in the median, but by 19 to 28 in copper, TiN and AuAl₂, and in an earlier test by 38 in VN."}, "notes": ["The spectrum is that of independent particles, without local fields or spin–orbit coupling. The free electrons' damping isn't calculated, but taken as 0.1 eV. The transitions between bands are smeared by 0.1 eV, and their lifetimes, which would smooth peaks and dips, are left out.", "A reflectance is a flat surface's at normal incidence, and the colour is that of its mirror reflection in daylight. They and ε are means over polarisations. The film is free-standing and has that mean ε, and the sunlight is AM1.5G. The sphere is far smaller than the wavelength, and a value for a range is a mean over photon energy.", "Local fields would change ε most for light polarised perpendicular to its layers."], "caution": "Some of these results are doubtful; see the notes after them.", "values": {"unscreened_plasma_energy_of_free_electrons_eV": null, "polarisation_of_plasmon_and_onset": "none, as they are those of the mean ε", "lowest_plasmon_eV": null, "interband_onset_eV": null, "reflectance_percent": {"450 nm": 66, "550 nm": 61, "633 nm": 58, "650 nm": 57}, "permittivity_at_633_nm": {"ε1": 14, "ε2": 32}, "interband_ε2": {"0.5 eV": 44, "0.75 eV": 31, "1 eV": 28, "1.25 eV": 25, "1.5 eV": 25, "2 eV": 32, "3 eV": 22, "5 eV": 4.5}, "colour_CIELAB": {"L*": 82, "a*": -1, "b*": -5, "C*": 5}, "sunlight_absorbed_by_an_opaque_piece_percent": 42, "daylight_through_a_10_nm_film_percent": 11, "width_of_hyperbolic_range_eV": 0.0, "absorption_of_a_small_sphere_in_water_um2_per_um3": {"400 to 700 nm": 7.6, "700 to 1350 nm": 3.2}, "mean_interband_ε2_from_800_to_2500_nm": 29}, "structure": {"cell": {"a": 4.368, "c": 64.606}, "sites": [["Bi", "6c", 0, 0, 0.0873], ["Bi", "6c", 0, 0, 0.1797], ["Bi", "6c", 0, 0, 0.3609], ["Bi", "6c", 0, 0, 0.4467], ["Se", "3a", 0, 0, 0], ["Se", "6c", 0, 0, 0.2833]], "relaxed_in": "r²SCAN+rVV10", "starting_structure": "a calculated one, made by putting other elements into a structure from the Materials Project or the Crystallography Open Database and relaxing it with the learned potential PET-OMat"}, "ground_state": {"method": "r²SCAN+rVV10", "program": "dft", "energy_above_hull_meV_per_atom": 7, "magnetic_order": "none"}, "notes_on_the_results": {"notes": ["In this method it is a semimetal, whose few free carriers depend on how the Fermi level is smeared. Their plasma energy comes out about 1.0 eV (1.1 across c and 0.8 along c), which is too rough to count as a value, and the plasmon gets none either.", "Up to 8 eV, the mean ε₂ of the transitions between bands has a local peak of 36 at 2.4 eV. It is already over 1 at 0.3 eV, the lowest energy that is looked at, so no onset is given.", "At 633 nm, depending on the polarisation, it reflects 60% across c and 53% along c, a contrast of 7 points.", "The absorption of a small sphere of it in water has no strong, clear peak between 0.5 and 5 eV, but rises to 118 μm² per μm³ by 5 eV. The sphere's plasmon needs ε₁ near −3.5 and a small ε₂.", "From 7.13 eV to 7.91 eV, ε₁ is negative for one polarisation and positive for another, and that is the widest of several such stretches. But to count as hyperbolic it has to be larger in size than ε₂ in both, and no such range is 0.05 eV wide. Within that stretch it comes nearest at 7.47 eV, where ε is −0.76 + 3.4i across c and 0.77 + 3.4i along c.", "The remaining notes are on the crystal's structure and ground state.", "The ground state's bands, in r²SCAN+rVV10, touch or overlap only slightly, and that functional can close a real gap.", "Spin–orbit coupling takes the ground state's density of states at the Fermi level from 0.06 to 0.13 per eV per atom."]}, "run_times": {"this_property": ["r²SCAN+rVV10 single point with independent-particle optics (11 atoms, 121 k-points, 95 empty bands): 61 min on 4 vCPUs (AMD EPYC)."]}}